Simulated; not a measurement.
{"fragment": "Al(N(CH3)2)(C2H5)", "formula": "AlC4H11N", "face": "γ-TiAl(110)", "about": "Part of a network of reactions for the thermal atomic layer deposition of TiAl on itself. The slab was cut from the crystal at rev-vdW-DF2's lattice (a = 2.808, c = 4.064 Å), and is 8.4 Å thick, with its lowest 57% of atoms held and Al outermost. Its indices are those of the usual four-atom cell, whose a is √2 times that one. In rev-vdW-DF2 it had the lowest surface energy, by only 1 to 3%, of 8 endings of 5 low-index faces that aren't polar, each in its smallest cell, at chemical potentials midway between those of the film's equilibria with its two neighbouring solids. In rev-vdW-DF2's tests of this slab with Cl, CO and an adatom, a finer k-mesh than the energies' moved an energy of adsorption by up to 0.02 eV (1.3%), a wider cell (where the site was the same) by 0.02 eV (1.4%), and more held layers by 0.09 eV (6.0%), where the percentages are of those energies' mean size. The film is taken to be this form of the crystal, though it may grow in another, or be amorphous. The clean slab has no moment in rev-vdW-DF2, but r²SCAN+rVV10 has a magnetic state that is 5 meV an atom lower, which isn't used.", "method": "Plane-wave PAW DFT. rev-vdW-DF2 made the structures and vibrations, from starts that learned potentials proposed, and r²SCAN+rVV10, optB88-vdW and RPBE are single points on those structures. optB88-vdW is close kin to rev-vdW-DF2, so their agreement shows little, and RPBE has no dispersion, so it binds large fragments too weakly. A star marks what is adsorbed. Each fragment is alone in its cell on a clean face, where a film that grows is crowded and rough. Energies are electronic, with no zero-point energy unless they say so. The slab is Al48Ti36, with its lowest 48 atoms held, in a cell of 1.37 nm² by 27.5 Å, with a dipole correction. Its k-mesh is 2×2 shifted for structures and 3×3 for energies, which are extrapolated from a Gaussian smearing of 0.2 eV. Each energy had a search for lower electronic states. rev-vdW-DF2's also tested for a magnet, and the other methods have spin only where it found one. Free molecules and solids were relaxed in rev-vdW-DF2 too, in cells and meshes of their own, and each method has one cutoff for them and the slab. Atoms count as bonded within 1.22 times the sum of their covalent radii plus 0.1 Å, and hollows of different stacking aren't told apart. Wavenumbers are with the slab held still, so by the reduced mass the stretch of a bond to one of its atoms is too low, by up to about half where that atom is much the lighter.", "search": "The learned potential PET-MAD relaxed 112 starts, which were made by docking it at random sites. It then tried 96 changes to the lowest. Another learned potential relaxed 144 more starts. DFT relaxed 4 of the proposed structures.", "known_errors": ["Against 9 binding energies of H, O and small molecules on Ru, Rh and Ir, derived from measurements, the mean absolute error was 0.33 eV (29% of the mean size) in rev-vdW-DF2, 0.49 (43%) in r²SCAN+rVV10, 0.33 (29%) in optB88-vdW and 0.29 (25%) in RPBE. In rev-vdW-DF2, all of them were too strong. RPBE's error is mostly that of NH₃ and two alkanes, which it binds too weakly or not at all. In rev-vdW-DF2, 7 differences between them of over 0.2 eV (0.61 on average) were 25% off, and 100% had the right sign. So rev-vdW-DF2 missed our pass mark (0.2 eV and 25%, with differences under 50% off and 85% right in sign). Trends between faces are barely tested. No measured case had a halogen, a precursor or a large ligand, or was on Mo or a compound.", "In all 26 whole reactions that were checked against tabulated enthalpies (of metal halides, carbonyls and RuO₄), all four methods put the way from the gaseous precursor to the film too far uphill, by a mean 1.6 to 1.9 eV a molecule (47% to 57% of the mean size). Their spread doesn't show this error, and how it's shared among the steps is unknown.", "A random 75 early fragments were searched again, about three times as hard and from another seed. In rev-vdW-DF2 that found a state over 0.1 eV lower (3% of a mean formation energy) in 6 of them, by at most 0.8 eV. The larger ones among them had had about 50 to 65 starts on PET-MAD, where later ones have 112."], "formation_energy_eV": {"reaction": "Al(solid) + 4 CH4(g) + NH3(g) → Al(N(CH3)2)(C2H5)* + 4 H2(g)", "rev-vdW-DF2": 1.15, "r²SCAN+rVV10": 1.41, "optB88-vdW": 0.95, "RPBE": 2.73, "range": "1.78 eV, 114% of their mean size (0.46 eV without RPBE)", "signs": "agree"}, "in_rev-vdW-DF2": {"bonded": "Al to 4 Al and 1 Ti; N to 1 Al", "bonds_to_the_slab_Å": {"Al1–Ti(s)": [2.71], "Al1–Al(s)": [2.79, 2.85, 2.96, 3.0], "N13–Al(s)": [2.0]}, "own_bonds_Å": {"Al1–C2": 2.0, "C2–C5": 1.54, "Al1–N13": 2.01, "C9–N13": 1.48, "N13–C14": 1.48}, "bader_charge_e": -0.48, "bader_charges_e": {"Al1": 1.19, "C2": -0.65, "C5": 0.03, "C9": 0.29, "N13": -1.5, "C14": 0.29}, "work_function_eV": {"clean": 4.29, "with_it": 3.94}, "d_band_centre_of_the_bonded_atoms_when_clean_eV": 1.13, "largest_move_of_a_slab_atom_Å": 0.22, "poses_and_their_eV_above_it_on_the_structures_mesh": [["Al to 4 Al and 1 Ti; N to 1 Al", 0.0], ["Al to 4 Al and 1 Ti; N to 1 Al", 0.02]], "structure_Å": "Al1 0.00 0.00 1.42; C2 0.75 -0.87 3.06; H3 1.85 -0.99 2.96; H4 0.62 -0.17 3.91; C5 0.12 -2.23 3.40; H6 0.56 -2.68 4.30; H7 0.25 -2.95 2.57; H8 -0.97 -2.15 3.57; C9 -0.93 2.42 2.78; H10 -0.16 2.91 2.17; H11 -1.74 3.15 2.97; H12 -0.49 2.13 3.75; N13 -1.45 1.22 2.08; C14 -2.45 0.56 2.95; H15 -3.30 1.24 3.15; H16 -2.85 -0.34 2.46; H17 -2.00 0.27 3.91; Ti(s) 0.08 0.01 -1.28; Al(s) 2.23 -1.38 -0.04; Al(s) -1.98 -1.42 -0.05; Al(s) 2.18 1.40 0.01; Al(s) -2.02 1.47 0.18"}, "run_times": ["a search for a fragment's poses with the learned potential PET-MAD (101 atoms): 1,003 s on 16 vCPUs (Intel Xeon).", "relaxations with a learned potential, and not DFT (101 atoms): 47 s on one shared H100.", "rev-vdW-DF2 relaxation of a slab, 5 runs (84 to 101 atoms): 24 to 183 s each on 16 vCPUs (AMD EPYC, Intel Xeon).", "rev-vdW-DF2 single point on a slab, with a search for lower electronic states, 3 runs (84 to 101 atoms): 22 to 740 s each on 16 vCPUs (AMD EPYC, Intel Xeon).", "r²SCAN+rVV10 single point on a slab, with a search for lower electronic states, 2 runs (84 to 101 atoms): 122 to 261 s each on 16 vCPUs (AMD EPYC, Intel Xeon).", "optB88-vdW single point on a slab, with a search for lower electronic states, 2 runs (84 to 101 atoms): 37 to 59 s each on 16 vCPUs (AMD EPYC).", "RPBE single point on a slab, with a search for lower electronic states, 2 runs (84 to 101 atoms): 27 to 137 s each on 16 vCPUs (AMD EPYC, Intel Xeon).", "rev-vdW-DF2 force constants of an adsorbate by finite differences in the DFT code, 3 runs (101 atoms): 1,592 to 2,075 s each on 16 vCPUs (Intel Xeon)."]}